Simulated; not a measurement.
{"formula": "ScNbGe", "space_group": "I4/mmm", "property": "a calculation that gave no result", "of": {"calculation": "magnetocrystalline anisotropy", "settings": {"functional": "r2SCAN", "self-consistent": false}}, "method": {"name": "magnetocrystalline anisotropy, for the crystal as relaxed in r²SCAN", "program": "dft"}, "caution": "The crystal's structure or ground state is in some doubt; see the notes after the results.", "structure": {"cell": {"a": 3.886, "c": 14.991}, "sites": [["Sc", "4e", 0, 0, 0.1755], ["Nb", "4c", 0, 0.5, 0], ["Ge", "4e", 0, 0, 0.3653]], "relaxed_in": "r²SCAN", "starting_structure": "a calculated one from the Alexandria database"}, "ground_state": {"method": "r²SCAN", "program": "dft", "energy_above_hull_meV_per_atom": 20, "magnetic_order": "antiferromagnetic"}, "notes_on_the_results": {"notes": ["The anisotropy is not settled, since the spins' response to spin–orbit coupling could not be solved.", "The remaining notes are on the crystal's structure and ground state.", "The crystal lies 20 meV per atom above another structure of this formula, one from OQMD in space group P4/nmm.", "DFT often gives a metal weak moments that the real one lacks, so this one's may not be real."]}, "run_times": {"this_calculation": ["r²SCAN single point with force-theorem magnetic anisotropy, stopped by an error (12 atoms, 200 k-points, spin-polarised): 70 s on 16 vCPUs (Intel Xeon)."]}}